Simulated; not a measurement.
{"formula": "Li2CeF6", "space_group": "P-31m", "property": "band gap", "method": {"name": "HSE06, without phonons or spin–orbit coupling, but for the values that name the coupling", "program": "our DFT code", "known_error": "In our three tests on gaps that end in an empty f level, HSE06 without spin–orbit coupling lay 0 to 1.1 eV above the measured optical gap."}, "notes": ["HSE06's band edges were sought on its k-mesh, at points where the ground state's bands lie at or near their edges, and where its own levels pointed to a narrower gap. So a place that symmetry doesn't fix is usually taken from those bands, and is only rough.", "Coordinates of k are in the reciprocal axes of the conventional cell."], "structure": {"cell": {"a": 5.039, "c": 4.873}, "sites": [["Li", "2c", "1/3", "2/3", 0], ["Ce", "1b", 0, 0, 0.5], ["F", "6k", 0.3463, 0, 0.2326]], "relaxed_in": "r²SCAN", "starting_structure": "a calculated one, made by putting other elements into a structure from the Materials Project or the Crystallography Open Database and relaxing it with the learned potential PET-OMat"}, "values": {"band_gap_eV": 5.11, "gap_type": "indirect, but nearly direct", "valence_top_at": "near k = (0.25, 0, 0)", "conduction_bottom_at": "L", "least_direct_gap_eV": 5.13, "least_direct_gap_at": "near k = (0.25, 0, 0)", "band_gap_with_spin_orbit_eV": 5.02}, "ground_state": {"method": "r²SCAN", "program": "our DFT code", "energy_above_hull_meV_per_atom": 3, "band_gap_eV": 3.16, "magnetic_order": "none"}, "repeats": [{"of": "relaxation and ground state", "report": ["VASP relaxed Li₂CeF₆ again in r²SCAN, from our DFT code's structure but with its own starting spins, with VASP's own PAW files and energies of the elements. Our DFT code's values are in brackets.", "It has space group P-31m, with a = 5.043 Å (5.039 Å), c = 4.873 Å (4.873 Å), and no atom shifted by more than 0.002 Å within the cell.", "Formation energy: −3.642 eV per atom (−3.633).", "Volume: 11.93 Å³ per atom (11.90).", "Gap in HSE06: 5.02 eV (5.11).", "Gap in r²SCAN: 3.08 eV (3.16).", "For the gap, VASP ran HSE06 on a coarse k-mesh. Its gap is corrected by the change in our DFT code's from that mesh to the ground state's, which is under 0.01 eV."], "run_times": {"this_calculation": ["The learned potential PET-OMat, finite-difference Hessian to precondition DFT's relaxation (9 atoms): 10 s on 4 vCPUs (Intel Xeon).", "Our DFT code, HSE06 single point with band energies (9 atoms, 3×3×3 k-mesh, bands at 2 k-points): 8 s on 16 vCPUs (AMD EPYC)."]}}, {"of": "a study of the band edges with spin–orbit coupling", "report": ["VASP calculated the crystal again in r²SCAN with spin–orbit coupling, self-consistently and with no atom moved. VASP's levels were taken at the k-points of our DFT code's edges. The bands without the coupling are our DFT code's.", "Band gap with the coupling: 2.98 eV, indirect, from a point near k = (0.24, −0.01, 0.01) to a point near k = (0.67, −0.33, 0.42). At the valence edge's k-point the direct gap is only 8.4 meV wider. Here k is in the reciprocal axes of the conventional cell.", "Without the coupling, neither edge is a threefold level that lies clear of the other bands, so no split-off energy is given.", "The crystal has an inversion, which with time reversal keeps every level twofold, so no band's spins are split."]}], "notes_on_the_results": {"notes": ["The gap with spin–orbit coupling is HSE06's, less the 0.09 eV that the coupling takes from the gap in r²SCAN on this structure."]}, "run_times": {"this_property": ["Our DFT code, HSE06 single point with band energies (9 atoms, 4×4×4 k-mesh, bands at 1 k-point): 10 s on 16 vCPUs (AMD EPYC).", "Our DFT code, r²SCAN+SOC single point with band energies (9 atoms, 96 k-points, with a search for the band edges over many further k-points): 5 s on 16 vCPUs (AMD EPYC).", "Together these used 4.0 vCPU-minutes.", "Of these, the runs added for a study of the band edges with spin–orbit coupling (methods run: r²SCAN+SOC) used 80 vCPU-seconds.", "A calculation may also rest on runs that weren't added for it."]}}